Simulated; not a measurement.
{"formula": "ScCrIr4Ga2", "space_group": "P4/mmm", "property": "magnetic moments under pressure", "method": {"name": "r²SCAN, from cells of slightly less and more volume with the shape and atoms relaxed, at 0 K", "program": "dft", "known_error": "In our tests of r²SCAN on three strongly magnetic metals, the net moment's fall with pressure was within 12% of the measured one in two of them, but three times too small in YFe₂, and in 29 crystals whose d ln m/d ln V was 1 or more, another meta-GGA found no magnetic order in half, and typically differed by a factor of two in the rest."}, "notes": ["The values leave out spin–orbit coupling.", "The remaining notes are on the crystal's structure and ground state.", "r²SCAN can give a metal moments that are too large, or that the real one lacks, and can choose the wrong order."], "structure": {"cell": {"a": 4.176, "c": 6.614}, "sites": [["Sc", "1a", 0, 0, 0], ["Cr", "1d", 0.5, 0.5, 0.5], ["Ir", "4i", 0, 0.5, 0.2663], ["Ga", "1b", 0, 0, 0.5], ["Ga", "1c", 0.5, 0.5, 0]], "relaxed_in": "r²SCAN", "starting_structure": "a calculated one from the Open Quantum Materials Database"}, "values": {"log_moment_slope_with_log_volume": 0.79, "hydrostatic_bulk_modulus_GPa": 228}, "ground_state": {"method": "r²SCAN", "program": "dft", "energy_above_hull_meV_per_atom": 0, "magnetic_order": "antiferromagnetic"}, "notes_on_the_results": {"notes": ["With 2% less and more volume (steps of 0.02 in ln V), and the shape and atoms relaxed, in the same magnetic order, the pressure changes by +4.77 and −4.33 GPa, which is a bulk modulus of 228 GPa. Each 1% of volume changes a by 0.30% and c by 0.40%.", "The integral of the spin density's size, which is 0.37 μB per atom, changes by −1.53% when squeezed and by +1.61% when stretched, so d ln m/d ln V is 0.79."]}, "run_times": {"this_property": ["r²SCAN relaxation in a fixed cell, 7 runs (16 atoms, 392 k-points, spin-polarised): from 16 s to 61 s (both of those: 2 steps) on 16 vCPUs, summing to 5.0 min."]}}